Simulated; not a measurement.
{"formula": "Hg3GeS2F6", "space_group": "C2/m", "property": "band gap", "method": {"name": "HSE06, without phonons or spin–orbit coupling, but for the values that name the coupling", "program": "dft", "known_error": "In our tests on crystals other than halides to which it gave 4 to 6 eV, HSE06 missed 14 measured band gaps by 0.4 eV on average, nearly always too narrow, and 28 edges of absorption by as much, either way."}, "notes": ["The change that spin–orbit coupling makes to the gap is from HSE06 made self-consistent with it.", "Coordinates of k are in the reciprocal axes of the conventional cell."], "structure": {"cell": {"a": 13.124, "b": 6.839, "c": 4.798, "beta": 104.98}, "sites": [["Hg", "2a", 0, 0, 0], ["Hg", "4f", 0.25, 0.25, 0.5], ["Ge", "2d", 0, 0.5, 0.5], ["S", "4i", 0.188, 0, 0.151], ["F", "4i", 0.4075, 0, 0.7206], ["F", "8j", 0.0767, 0.3091, 0.7189]], "relaxed_in": "r²SCAN", "starting_structure": "a calculated one from the Alexandria database"}, "values": {"band_gap_eV": 4.06, "gap_type": "indirect", "valence_top_at": "zone-boundary point k = (1, 0, 0)", "conduction_bottom_at": "Γ", "least_direct_gap_eV": 4.29, "least_direct_gap_at": "Γ", "band_gap_with_spin_orbit_eV": 4.06, "least_direct_gap_with_spin_orbit_eV": 4.28}, "ground_state": {"method": "r²SCAN", "program": "dft", "energy_above_hull_meV_per_atom": 0, "band_gap_eV": 3.26, "band_gap_with_spin_orbit_eV": 3.25, "magnetic_order": "none"}, "run_times": {"this_property": ["HSE06 single point with band energies, 2 runs (12 atoms, 30 k-points): 21 s (bands at 2 k-points) and 26 s (bands at 7 k-points) on 16 vCPUs (Intel Xeon).", "HSE06+SOC single point with band energies (12 atoms, 30 k-points, bands at 2 k-points): 2.2 min on 16 vCPUs (Intel Xeon).", "Together these used 48 vCPU-minutes."]}}